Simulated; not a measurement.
{"formula": "TlCoMnSe3", "space_group": "P2_1/m", "property": "band gap", "method": {"name": "HSE06, without phonons or spin–orbit coupling", "program": "dft", "known_error": "In our tests on 44 magnetic insulators of 3d metals, HSE06 missed the measured gap, mostly an edge of absorption, by 0.7 eV on average, and was usually too wide."}, "notes": ["Spin–orbit coupling, which is left out, may narrow or close this gap.", "In our tests on 202 insulators with thallium, it took 0.15 eV off the gap in the median, and up to 1.0.", "HSE06's band edges were sought on its k-mesh, at points where the ground state's bands lie at or near their edges, and where its own levels pointed to a narrower gap. So a place that symmetry doesn't fix is usually taken from those bands, and is only rough.", "HSE06 can open a false gap in a magnetic chalcogenide, pnictide or intermetallic compound of V, Cr, Fe, Co or Ni that is really a metal, or make a real gap far too wide: in one of our tests three times the measured one.", "HSE06 with spin–orbit coupling isn't set up here for magnets.", "Coordinates of k are in the reciprocal axes of the conventional cell.", "The remaining notes are on the crystal's structure and ground state.", "r²SCAN can give a metal moments that are too large, or that the real one lacks, and can choose the wrong order."], "caution": "The crystal's structure or ground state is in some doubt; see the notes after the results.", "values": {"band_gap_eV": 0.52, "gap_type": "indirect", "valence_top_at": "zone-boundary point k = (0, 0, 0.5)", "conduction_bottom_at": "zone-boundary point k = (0.5, 0.5, 0)", "least_direct_gap_eV": 1.05, "least_direct_gap_at": "near k = (0.14, 0.19, 0.26)", "band_gap_with_spin_orbit_eV": null}, "structure": {"cell": {"a": 7.54, "b": 3.699, "c": 11.284, "beta": 106.19}, "sites": [["Tl", "2e", -0.0141, 0.25, 0.1985], ["Co", "2e", 0.493, 0.25, 0.9013], ["Mn", "2e", 0.5201, 0.25, 0.3748], ["Se", "2e", 0.3054, 0.25, 0.6929], ["Se", "2e", 0.2984, 0.25, 0.0377], ["Se", "2e", 0.6992, 0.25, 0.6107]], "relaxed_in": "r²SCAN", "starting_structure": "a calculated one from the Alexandria database"}, "ground_state": {"method": "r²SCAN", "program": "dft", "energy_above_hull_meV_per_atom": 46, "band_gap_eV": 0.0, "band_gap_with_spin_orbit_eV": 0.0, "magnetic_order": "antiferromagnetic"}, "notes_on_the_results": {"notes": ["The structure was relaxed as a metal's, since r²SCAN leaves it no gap.", "The remaining notes are on the crystal's structure and ground state.", "The crystal's relaxation moved far from the starting structure.", "The ground state's bands, in r²SCAN, touch or overlap only slightly, and that functional can close a real gap."]}, "run_times": {"this_property": ["HSE06 single point with band energies, 2 runs (12 atoms, 48 k-points, bands at 8 k-points, spin-polarised): 3.0 to 3.9 min each on 16 vCPUs (Intel Xeon).", "PBEsol+U single point, 2 runs (12 atoms, 12 k-points, spin-polarised): 11 to 12 s each on 4 vCPUs (Intel Xeon).", "PBEsol+U search for the lowest filling of the orbitals (12 atoms, 12 k-points, spin-polarised, light settings): 61 s on 4 vCPUs (Intel Xeon).", "Together these used 1.9 vCPU-hours."]}}